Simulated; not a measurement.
{"formula": "MgNb2Ir3Sb3", "space_group": "Cc", "property": "Bader charges", "method": {"name": "r²SCAN, with Bader's analysis of the density", "program": "our DFT code", "known_error": "In our tests on over 100 crystals, our DFT code's and VASP's mean charges of an element differed by 0.01 e in the median, and by about 0.3 e at most, in perchlorates, where our DFT code's match a calculation with all the electrons."}, "notes": ["Sites are numbered by element in the order of the structure's list, and are given only where an element's atoms differ by 0.05 e or more.", "A Bader charge is not an oxidation state: in a salt it's usually smaller, and in an alloy it also counts how the atoms share the space.", "Our own script averages the atoms' charges, and gives any maximum of the density on a bond between two like atoms of a non-metal or metalloid to those atoms.", "The values leave out spin–orbit coupling."], "caution": "The crystal's structure or ground state is in some doubt; see the notes after the results.", "structure": {"cell": {"a": 7.61, "b": 13.176, "c": 7.618, "beta": 109.52}, "sites": [["Mg", "4a", 0, 0.0856, 0], ["Nb", "4a", 0.0024, 0.2514, 0.505], ["Nb", "4a", 0.0046, 0.4169, 0.005], ["Ir", "4a", 0.3649, 0.407, 0.1148], ["Ir", "4a", 0.3722, 0.2408, 0.6367], ["Ir", "4a", 0.3953, 0.0833, 0.1361], ["Sb", "4a", 0.2417, 0.0776, 0.7562], ["Sb", "4a", 0.2506, 0.247, 0.2576], ["Sb", "4a", 0.2654, 0.4198, 0.7484]], "relaxed_in": "r²SCAN", "starting_structure": "a calculated one from the Open Quantum Materials Database"}, "values": {"mean_charges_e": {"Mg": 1.64, "Nb": 1.43, "Ir": -1.6, "Sb": 0.1}, "charges_of_unlike_sites_e": {"Ir1": -1.65, "Ir2": -1.58, "Ir3": -1.57, "Sb1": 0.08, "Sb2": 0.08, "Sb3": 0.14}, "mean_basin_volumes_Å3": {"Mg": 5.8, "Nb": 14.7, "Ir": 24.8, "Sb": 23.4}}, "ground_state": {"method": "r²SCAN", "program": "our DFT code", "energy_above_hull_meV_per_atom": 0, "magnetic_order": "none"}, "notes_on_the_results": {"notes": ["The remaining notes are on the crystal's structure and ground state.", "Without spin–orbit coupling, a narrow gap in r²SCAN of a compound of Sb, Te, Hg or Tl can be too wide as well as too narrow."]}, "run_times": {"this_property": ["Our DFT code, r²SCAN single point with Bader charges (18 atoms, 96 k-points): 39 s on 16 vCPUs (AMD EPYC)."]}}